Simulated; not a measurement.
{"formula": "TbVO4", "space_group": "I4_1/amd", "property": "the elastic constants, and the bulk, shear and Young's moduli", "method": {"name": "small strains, starting from the crystal as relaxed in revPBE", "program": "our DFT code", "run_in": "revPBE", "as_run": ["Our DFT code strained the relaxed crystal, in revPBE."], "in_general": "The cell is strained slightly along each independent direction, its atoms are relaxed, and the elastic constants are read from the stresses, in the ground state's own method and magnetic order. The moduli are Hill's means for a dense polycrystal at 0 K. They say how a perfect crystal gives at first, and nothing of when it yields or breaks. Our DFT code, VASP or ABINIT gives the forces and stresses, and our own scripts fit the constants to them. Outside our DFT code they also relax the atoms, and they correct VASP's stress for its cutoff.", "caveats": ["Our PAW files hold the 4f electrons of Tb in the core, as those of a trivalent ion, so its 4f moments and levels are left out unless a method treats that shell by name."]}, "notes": ["Our DFT code strained the relaxed crystal, in revPBE."], "caution": "Some of these results are doubtful; see the notes after them.", "structure": {"origin_choice": 2, "cell": {"a": 7.287, "c": 6.362}, "sites": [["Tb", "4a", 0, 0.75, 0.125], ["V", "4b", 0, 0.25, 0.375], ["O", "16h", 0, 0.0676, 0.202]], "relaxed_in": "revPBE", "starting_structure": "a measured one from the Crystallography Open Database"}, "values": {"bulk_modulus_in_GPa": 117, "shear_modulus_in_GPa": 47, "Young's_modulus_in_GPa": 123}, "notes_on_the_results": {"notes": ["Elastic constants in GPa (atoms relaxed under strains of about 1%, x along a and y in the plane of a and b): C₁₁ = 205, C₁₂ = 38.1, C₁₃ = 77.0, C₃₃ = 281, C₄₄ = 43.0, C₆₆ = 17.8.", "A polycrystal, by Hill's mean: bulk modulus 117 GPa, shear modulus 46.6 GPa, Young's modulus 123 GPa, Poisson's ratio 0.32. The crystal is so anisotropic that the mean is only a rough guide, since Reuss's and Voigt's bounds put the shear modulus between 39.2 and 54.1 GPa."]}, "run_times": {"this_calculation": ["Our DFT code, revPBE relaxation in a fixed cell for the elastic constants, 2 runs (12 atoms, 5×5×5 k-mesh): 11 s (7 steps) and 17 s (6 steps) on 16 vCPUs.", "Our DFT code, revPBE relaxation in a fixed cell for the elastic constants, 2 runs (12 atoms, 5×5×5 k-mesh, 4 steps): 12 to 35 s each on 4 vCPUs.", "Together these used 11 vCPU-minutes."]}}